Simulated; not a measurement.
{"series": "CHCNH* → CHCN* + H*, on the clean faces of conductors", "what_changes": "the face", "about": "These values are gathered from the members' own records, and the series may have further members that aren't given here. A pair of members is compared in the methods that have both. The methods disagree on it if two put it in opposite orders, each by more than any stated margin, and it's otherwise too close to tell if one is within that margin. Signs are counted likewise. A percentage is null where the mean size is within the margin. Agreement between methods doesn't show that they're right.", "quantities": [{"quantity": "the reaction's energy, in eV", "methods_and_checks": ["Plane-wave PAW DFT. rev-vdW-DF2 made the structures and vibrations, from starts that learned potentials proposed, and r²SCAN+rVV10, optB88-vdW and RPBE are single points on those structures. optB88-vdW is close kin to rev-vdW-DF2, so their agreement shows little, and RPBE has no dispersion, so it binds large fragments too weakly. A star marks what is adsorbed. Each fragment is alone in its cell on a clean face, where a film that grows is crowded and rough. Energies are electronic, with no zero-point energy unless they say so. Against 9 binding energies of H, O and small molecules on Ru, Rh and Ir, derived from measurements, the mean absolute error was 0.33 eV (29% of the mean size) in rev-vdW-DF2, 0.49 (43%) in r²SCAN+rVV10, 0.33 (29%) in optB88-vdW and 0.29 (25%) in RPBE. In rev-vdW-DF2, all of them were too strong. RPBE's error is mostly that of NH₃ and two alkanes, which it binds too weakly or not at all. In rev-vdW-DF2, 7 differences between them of over 0.2 eV (0.61 on average) were 25% off, and 100% had the right sign. So rev-vdW-DF2 missed our pass mark (0.2 eV and 25%, with differences under 50% off and 85% right in sign). Trends between faces are barely tested. No measured case had a halogen, a precursor or a large ligand, or was on Mo or a compound."], "members": [{"member": "CoSi₂(110)", "rev-vdW-DF2": -0.01, "r²SCAN+rVV10": -0.18, "optB88-vdW": 0.0, "RPBE": 0.16}, {"member": "η₂-CuAl(001)", "rev-vdW-DF2": -0.38, "r²SCAN+rVV10": -0.26, "optB88-vdW": -0.5, "RPBE": -0.33}, {"member": "θ-CuAl₂(101)", "rev-vdW-DF2": -0.21, "r²SCAN+rVV10": -0.26, "optB88-vdW": -0.29, "RPBE": -0.5}], "agreement": {"margin": 0.05, "all methods but RPBE": {"on_each_member's_sign": {"agree": 2, "disagree": 0, "too_close_to_tell": 1}, "on_each_pair's_order": {"agree": 2, "disagree": 0, "too_close_to_tell": 1}}, "all methods": {"on_each_member's_sign": {"agree": 2, "disagree": 1}, "on_each_pair's_order": {"agree": 2, "disagree": 1}}, "r²SCAN+rVV10 against rev-vdW-DF2": {"on_each_member's_sign": {"agree": 2, "disagree": 0, "too_close_to_tell": 1}, "on_each_pair's_order": {"agree": 2, "disagree": 0, "too_close_to_tell": 1}, "mean_difference": -0.0333, "mean_absolute_difference_as_percent_of_the_mean_size": 56.7, "mean_absolute_difference_in_changes_between_members_as_percent_of_their_mean_size": 78.4}, "optB88-vdW against rev-vdW-DF2": {"on_each_member's_sign": {"agree": 2, "disagree": 0, "too_close_to_tell": 1}, "on_each_pair's_order": {"agree": 3, "disagree": 0}, "mean_difference": -0.0633, "mean_absolute_difference_as_percent_of_the_mean_size": 35.0, "mean_absolute_difference_in_changes_between_members_as_percent_of_their_mean_size": 35.1}, "RPBE against rev-vdW-DF2": {"on_each_member's_sign": {"agree": 2, "disagree": 0, "too_close_to_tell": 1}, "on_each_pair's_order": {"agree": 2, "disagree": 1}, "mean_difference": -0.0233, "mean_absolute_difference_as_percent_of_the_mean_size": 85.0, "mean_absolute_difference_in_changes_between_members_as_percent_of_their_mean_size": 124.3}}}, {"quantity": "the barrier, as the rise from the reactants to the highest of them, the top and the products, in eV", "methods_and_checks": ["Plane-wave PAW DFT. rev-vdW-DF2 made the structures and vibrations, from starts that learned potentials proposed, and r²SCAN+rVV10, optB88-vdW and RPBE are single points on those structures. optB88-vdW is close kin to rev-vdW-DF2, so their agreement shows little, and RPBE has no dispersion, so it binds large fragments too weakly. A star marks what is adsorbed. Each fragment is alone in its cell on a clean face, where a film that grows is crowded and rough. Energies are electronic, with no zero-point energy unless they say so. Against 15 barriers of small molecules on Ru, Rh, Ir and NiAl, derived from measurements (three are those of functionals that match molecular beams, one of them RPBE), the mean absolute error was 0.41 eV (46% of the mean size) in rev-vdW-DF2, 0.50 (55%) in r²SCAN+rVV10, 0.35 (39%) in optB88-vdW and 0.16 (18%) in RPBE. On average rev-vdW-DF2 put the 7 from the gas 0.56 eV (77%) too low, the 5 splittings on the surface 0.29 eV (31%) too low and the 3 recombinations 0.28 eV (22%) too high. In rev-vdW-DF2, 29 differences between them of over 0.2 eV (0.87 on average) were 58% off, and 86% had the right sign. So rev-vdW-DF2 missed our pass mark (0.2 eV and 25%, with differences under 50% off and 85% right in sign). RPBE met it. Trends between faces are barely tested. No measured case had a halogen, a precursor or a large ligand, or was on Mo or a silicide."], "members": [{"member": "CoSi₂(110)", "rev-vdW-DF2": 0.92, "r²SCAN+rVV10": 0.93, "optB88-vdW": 1.0, "RPBE": 1.11}, {"member": "η₂-CuAl(001)", "rev-vdW-DF2": 0.78, "r²SCAN+rVV10": 0.92, "optB88-vdW": 0.75, "RPBE": 0.87}, {"member": "θ-CuAl₂(101)", "rev-vdW-DF2": 1.18, "r²SCAN+rVV10": 1.26, "optB88-vdW": 1.18, "RPBE": 0.93}], "agreement": {"margin": 0.05, "all methods but RPBE": {"on_each_member's_sign": {"agree": 3, "disagree": 0}, "on_each_pair's_order": {"agree": 2, "disagree": 0, "too_close_to_tell": 1}}, "all methods": {"on_each_member's_sign": {"agree": 3, "disagree": 0}, "on_each_pair's_order": {"agree": 1, "disagree": 1, "too_close_to_tell": 1}}, "r²SCAN+rVV10 against rev-vdW-DF2": {"on_each_member's_sign": {"agree": 3, "disagree": 0}, "on_each_pair's_order": {"agree": 2, "disagree": 0, "too_close_to_tell": 1}, "mean_difference": 0.0767, "mean_absolute_difference_as_percent_of_the_mean_size": 8.0, "mean_absolute_difference_in_changes_between_members_as_percent_of_their_mean_size": 32.5}, "optB88-vdW against rev-vdW-DF2": {"on_each_member's_sign": {"agree": 3, "disagree": 0}, "on_each_pair's_order": {"agree": 3, "disagree": 0}, "mean_difference": 0.0167, "mean_absolute_difference_as_percent_of_the_mean_size": 3.8, "mean_absolute_difference_in_changes_between_members_as_percent_of_their_mean_size": 27.5}, "RPBE against rev-vdW-DF2": {"on_each_member's_sign": {"agree": 3, "disagree": 0}, "on_each_pair's_order": {"agree": 2, "disagree": 1}, "mean_difference": 0.01, "mean_absolute_difference_as_percent_of_the_mean_size": 18.4, "mean_absolute_difference_in_changes_between_members_as_percent_of_their_mean_size": 110.0}}}]}